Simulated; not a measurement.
{"formula": "CaRuF6", "space_group": "R-3", "property": "effective masses", "method": {"name": "r²SCAN without spin–orbit coupling or phonons, as the bare bands' conductivity masses, averaged over each edge's carriers at 300 K", "program": "The DFT code and BoltzTraP2 26.3.1"}, "notes": ["A carrier's mass is the harmonic mean over directions.", "The distance to the next band is the least at one k-point, among the states within 0.1 eV of the edge.", "The masses are averaged over magnetic domains.", "A density-of-states mass is that of one band with both spins which would hold as many carriers.", "The moments are held in their order, which a real crystal may have lost at 300 K. Another order, even of nearly the same energy, can halve or double a heavy mass.", "Coordinates of k are in the reciprocal axes of the conventional cell.", "The remaining notes are on the crystal's structure and ground state.", "r²SCAN can choose the wrong magnetic order, or give one to a crystal that really has none."], "caution": "Some of these results are doubtful; see the notes after them.", "structure": {"cell": {"a": 5.289, "c": 14.831}, "sites": [["Ca", "3a", 0, 0, 0], ["Ru", "3b", 0, 0, 0.5], ["F", "18f", -0.0479, 0.3186, 0.9101]], "relaxed_in": "r²SCAN", "starting_structure": "a calculated one from the Open Quantum Materials Database"}, "values": {"electron_mass_mₑ": 18, "electron_masses_by_direction_mₑ": {"in the ab plane": 22, "along c": 13}, "electron_density_of_states_mass_mₑ": 14, "effective_density_of_conduction_states_at_300_K_per_cm3": 1.3e+21, "conduction_bottom_at": "Γ", "distance_to_the_next_conduction_band_of_its_spin_eV": 0.0, "distance_to_the_conduction_bottom_of_the_other_spin_eV": 1.81, "hole_mass_mₑ": 14, "hole_masses_by_direction_mₑ": {"in the ab plane": 16, "along c": 11}, "hole_density_of_states_mass_mₑ": 8.1, "effective_density_of_valence_states_at_300_K_per_cm3": 5.8e+20, "valence_top_at": "zone-boundary point k = (0, 0, 1.5)", "distance_to_the_next_valence_band_of_its_spin_eV": "over 3", "distance_to_the_valence_top_of_the_other_spin_eV": 0.73}, "ground_state": {"method": "r²SCAN", "program": "dft", "energy_above_hull_meV_per_atom": 0, "magnetic_order": "ferromagnetic", "kind_of_order_is_decided_in_this_method": false}, "notes_on_the_results": {"notes": ["Holes, whose edge lies at the zone-boundary point k = (0, 0, 1.5): 16.0 mₑ in the ab plane and 10.8 along c, with a harmonic mean of 13.8. Their density-of-states mass, that of one band with both spins which would hold as many carriers as all their valleys do, is 8.14 mₑ. At the edge's own wavevector, the next band of its spin lies 3.59 eV lower. Among the states within 0.1 eV of the edge, that vertical distance falls to about 3.46 eV. The other spin's edge lies about 0.73 eV lower.", "HSE06 puts the conduction bottom at zone-boundary point k = (0, 0.5, 1), so the electrons' masses may differ from these.", "The gap of these bands, 0.62 eV, is well under HSE06's, 2.46, so their edges may be other states than the real ones, or have other shapes.", "The remaining notes are on the crystal's structure and ground state.", "The magnetic order is undecided, since the lowest states are too close to rank with confidence.", "A distortion to a lower symmetry strains the crystal by up to 0.8% and shifts atoms by up to 0.03 Å, which is averaged out in the structure that is given.", "Without a U, the gap in r²SCAN of a compound with moments on an open d shell can be several times too narrow.", "The ground state leaves out spin–orbit coupling, which is strong on Ru, and can change or remove the moments, and with them the order and any gap."], "on_the_method": {"known_error": "We have no test on magnets or on bands as narrow as its electrons' and holes', whose masses depend strongly on the functional, and whose real carriers often hop as small polarons."}}, "run_times": {"this_property": ["r²SCAN single point with band energies, 4 runs (8 atoms, 7×7×7 k-mesh, spin-polarised): from 13 s to 28 s (both of those: bands at 320 k-points) on 16 vCPUs (AMD EPYC), summing to 72 s.", "BoltzTraP2, band interpolation and Boltzmann transport (8 atoms, 3 bands, 483 irreducible k-points): 5 s on 4 vCPUs (AMD EPYC).", "Together these used 20 vCPU-minutes."]}}